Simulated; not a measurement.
{"formula": "La2Rh5B4", "space_group": "Fmmm", "property": "Bader charges", "method": {"name": "r²SCAN, with Bader's analysis of the density", "program": "our DFT code", "known_error": "In our tests on over 100 crystals, our DFT code's and VASP's mean charges of an element differed by 0.01 e in the median, and by about 0.3 e at most, in perchlorates, where our DFT code's match a calculation with all the electrons."}, "notes": ["Sites are numbered by element in the order of the structure's list, and are given only where an element's atoms differ by 0.05 e or more.", "A Bader charge is not an oxidation state: in a salt it's usually smaller, and in an alloy it also counts how the atoms share the space.", "Our own script averages the atoms' charges, and gives any maximum of the density on a bond between two like atoms of a non-metal or metalloid to those atoms.", "Electrons between the atoms, as in an electride, count as an atom's unless the density has a maximum there."], "structure": {"cell": {"a": 5.52, "b": 10.048, "c": 11.31}, "sites": [["La", "8i", 0, 0, 0.3571], ["Rh", "4a", 0, 0, 0], ["Rh", "8e", 0.25, 0.25, 0], ["Rh", "8f", 0.25, 0.25, 0.25], ["B", "16m", 0, 0.1626, 0.1293]], "relaxed_in": "r²SCAN", "starting_structure": "a measured one from the Crystallography Open Database"}, "values": {"mean_charges_e": {"La": 1.55, "Rh": -0.49, "B": -0.17}, "charges_of_unlike_sites_e": {"Rh1": -0.58, "Rh2": -0.37, "Rh3": -0.55}, "mean_basin_volumes_Å3": {"La": 19.7, "Rh": 16.4, "B": 8.9}}, "ground_state": {"method": "r²SCAN", "program": "our DFT code", "energy_above_hull_meV_per_atom": 0, "magnetic_order": "none"}, "run_times": {"this_property": ["Our DFT code, r²SCAN single point with Bader charges (11 atoms, 640 k-points): 27 s on 4 vCPUs (AMD EPYC)."]}}